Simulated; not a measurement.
{"formula": "Sn4As3Se", "space_group": "Cmmm", "property": "plasma frequency and Fermi velocity", "method": {"name": "r²SCAN+rVV10", "program": "The DFT code and BoltzTraP2 26.3.1", "known_error": "In our tests on 28 metals, its plasma frequencies missed the measured ones by 13% in the median and were mostly too high, most of all in the magnets Fe and FeSn, at 1.7 and 2.6 times the measured."}, "notes": ["BoltzTraP2 interpolated the bands from 3372 irreducible k-points. The sums over the Fermi surface are at 300 K, without spin–orbit coupling. The plasma frequency is Drude's, unscreened. All electrons are taken to have one mean free path λ, which isn't calculated. Correlations that make electrons heavier are left out."], "values": {"plasma_frequency_eV": 6.65, "rms_fermi_velocity_1e5_m_per_s": 10.9, "resistivity_times_mean_free_path_1e-16_ohm_m2": 12.5, "lowest_plasma_frequency_eV": 6.57, "highest_plasma_frequency_eV": 6.8, "resistivity_times_mean_free_path_along_best_axis_1e-16_ohm_m2": 12.5, "resistivity_times_mean_free_path_along_worst_axis_1e-16_ohm_m2": 12.6}, "structure": {"cell": {"a": 8.165, "b": 11.618, "c": 4.072}, "sites": [["Sn", "4g", 0.2585, 0, 0], ["Sn", "4j", 0, 0.2555, 0.5], ["As", "2c", 0.5, 0, 0.5], ["As", "4e", 0.25, 0.25, 0], ["Se", "2d", 0, 0, 0.5]], "relaxed_in": "r²SCAN+rVV10", "starting_structure": "a calculated one from the Alexandria database"}, "ground_state": {"method": "r²SCAN+rVV10", "program": "dft", "energy_above_hull_meV_per_atom": 35, "magnetic_order": "none"}, "notes_on_the_results": {"notes": ["The plasma frequency is 6.80 eV along b, 6.59 along c and 6.57 along a, with a root mean square of 6.65. On their own k-mesh, these sums have 0.34 states per eV and atom at the Fermi level.", "The resistivity times λ is 12.5 × 10⁻¹⁶ Ω m² along a, 12.5 along b and 12.6 along c, with a harmonic mean of 12.5."]}, "run_times": {"this_property": ["r²SCAN+rVV10 single point with band energies, 10 runs (8 atoms, 240 k-points): from 5 s (bands at 74 k-points) to 40 s (bands at 1,686 k-points) on 16 vCPUs, summing to 3.4 min.", "BoltzTraP2, band interpolation and Boltzmann transport, 4 runs (8 atoms, 4 bands): from 12 s (74 irreducible k-points) to 21 s (1,233 irreducible k-points) on 4 vCPUs (AMD EPYC), summing to 63 s.", "BoltzTraP2, band interpolation and Boltzmann transport (8 atoms, 4 bands, 3,372 irreducible k-points): 74 s on 32 vCPUs (AMD EPYC).", "Together these used 99 vCPU-minutes."]}}